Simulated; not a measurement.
{"formula": "NaNbOBr4", "space_group": "C2", "property": "electric field gradients and quadrupole couplings", "method": {"name": "r²SCAN+rVV10", "program": "dft", "known_error": "In our tests on 74 crystals, 83 quadrupole couplings of various elements lay typically 10% from the measured ones, and within 25% four times in five, though small ones can be far off."}, "notes": ["The gradients are for atoms at rest. Vzz is the tensor's principal value of largest size. A coupling is the size of eQVzz/h, for the isotope's tabulated quadrupole moment Q (Stone, IAEA, INDC(NDS)-0833, 2021). A site's number counts its element's sites in the structure's order.", "The remaining notes are on the crystal's structure and ground state.", "The gap of a halide in r²SCAN+rVV10 is typically 25 to 35% too narrow, by our tests."], "structure": {"cell": {"a": 13.298, "b": 3.926, "c": 7.221, "beta": 106.86}, "sites": [["Na", "2a", 0, 0, 0], ["Nb", "2b", 0, 0.4455, 0.5], ["O", "2b", 0, 0.9939, 0.5], ["Br", "4c", 0.1362, 0.5049, 0.3142], ["Br", "4c", 0.1437, 0.5073, 0.8199]], "relaxed_in": "r²SCAN+rVV10", "starting_structure": "a calculated one from the Open Quantum Materials Database"}, "values": {"sites": {"Na": {"Vzz_1e21_V_per_m2": -0.23, "asymmetry": 0.6, "isotope": "23Na", "quadrupole_coupling_size_MHz": 0.571, "highest_NQR_line_MHz": 0.303}, "Nb": {"Vzz_1e21_V_per_m2": -18.7, "asymmetry": 0.06, "isotope": "93Nb", "quadrupole_coupling_size_MHz": 145, "highest_NQR_line_MHz": 24.1}, "O": {"Vzz_1e21_V_per_m2": -2.07, "asymmetry": 0.21, "isotope": "17O", "quadrupole_coupling_size_MHz": 1.28, "highest_NQR_line_MHz": 0.381}, "Br1": {"Vzz_1e21_V_per_m2": 17.7, "asymmetry": 0.37, "Vzz_axis": "towards a neighbouring Nb", "isotope": "79Br", "quadrupole_coupling_size_MHz": 132, "highest_NQR_line_MHz": 67.6}, "Br2": {"Vzz_1e21_V_per_m2": 17.5, "asymmetry": 0.44, "Vzz_axis": "towards a neighbouring Nb", "isotope": "79Br", "quadrupole_coupling_size_MHz": 130, "highest_NQR_line_MHz": 67.2}}}, "ground_state": {"method": "r²SCAN+rVV10", "program": "dft", "energy_above_hull_meV_per_atom": 23, "magnetic_order": "none"}, "notes_on_the_results": {"notes": ["By Löwdin's projections, Br1's p orbital along the axis of Vzz holds 1.67 electrons, and the two across it 1.85 each on average; Br2's p orbital along the axis of Vzz holds 1.67 electrons, and the two across it 1.85 each on average. These counts move charge from anions to cations, so they compare only between sites with like neighbours, and to about 0.03 electron. In our tests an imbalance of under 0.2 electron followed the gradient poorly."]}, "run_times": {"this_property": ["r²SCAN+rVV10 single point with electric field gradients (7 atoms, 225 k-points): 40 s on 4 vCPUs (Intel Xeon).", "r²SCAN+rVV10 single point (7 atoms, 225 k-points): 46 s on 4 vCPUs (Intel Xeon).", "Together these used 5.7 vCPU-minutes."]}}